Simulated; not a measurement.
{"formula": "Ti3Rh3Ga2", "space_group": "R3m", "property": "orbital make-up of the electronic states", "method": {"name": "r²SCAN, with Löwdin's projections of the states", "program": "our DFT code", "known_error": "In our tests on 61 crystals, our DFT code and VASP agreed within 0.05 eV on a centre and 1 point on a share nine times in ten, but another choice of orbitals often changes a share by 10 to 60% of itself, and typically moves a centre by 0.1 eV, or by 0.3 for an early metal's d and 0.7 for a metal's p."}, "notes": ["Our DFT code projects the states on free atoms' orbitals, made orthogonal by Löwdin's method, and our own script averages over energy, so counts and shares are approximate.", "A shell's centre is the mean energy of the middle 80% of its filled states, over all its element's atoms, and its marks are the means around their 10% and 90% points. Its count includes its share of the bonds, so a formally empty shell has one too.", "Energies are from the Fermi level, and states are counted down to −12 eV, or −17 for Ti 3d, Ga 4s and Ga 4p. A shell may have gaps between its marks, so its centre is a mean and needn't be a level. Weight in a distant band can pull a mark far out, and the centre too.", "Densities of states are of both spins, and are converged to about 5%, except beside narrow peaks and in dips. Those at the Fermi level are averaged over about 0.1 eV, so beside a steep edge they take in its tail.", "The rest of the states lies in shells that aren't named, such as most elements' outer s, or in no orbital, as between the atoms. Most metals' empty p shells aren't projected on, so their neighbours' counts and shares take in part of that weight.", "The remaining notes are on the crystal's structure and ground state.", "r²SCAN can give a metal moments that are too large, or that the real one lacks, and can choose the wrong order."], "caution": "Some of these results are doubtful; see the notes after them.", "values": {"filled_shells": {"Ti 3d": {"electrons_per_atom": 2.9, "centre_eV": -2.34, "lower_mark_eV": -5.1, "upper_mark_eV": -0.6}, "Rh 4d": {"electrons_per_atom": 8.3, "centre_eV": -3.47, "lower_mark_eV": -5.1, "upper_mark_eV": -2.0}, "Ga 4s": {"electrons_per_atom": 1.2, "centre_eV": -7.74, "lower_mark_eV": -9.0, "upper_mark_eV": -2.9}, "Ga 4p": {"electrons_per_atom": 2.5, "centre_eV": -3.77, "lower_mark_eV": -5.7, "upper_mark_eV": -1.3}}, "states_at_the_fermi_level_per_eV_per_atom": 0.15, "mean_states_per_eV_per_atom_in_ranges_from_the_fermi_level": {"−1.5 to 0 eV": 0.45, "−0.3 to 0 eV": 0.079, "0 to 0.3 eV": 0.8, "0 to 1.5 eV": 1.0}, "shares_at_the_fermi_level_percent": {"Ti 3d": 46, "Rh 4d": 38, "Ga 4p": 12, "Ga 4s": 1, "the rest": 4}, "states_at_the_fermi_level_per_eV_per_atom_of_its_element": {"Ti 3d": 0.18, "Rh 4d": 0.15, "Ga 4s": 0.003, "Ga 4p": 0.07}}, "structure": {"cell": {"a": 4.332, "c": 21.368}, "sites": [["Ti", "3a", 0, 0, 0], ["Ti", "3a", 0, 0, 0.1264], ["Ti", "3a", 0, 0, 0.5046], ["Rh", "3a", 0, 0, 0.3762], ["Rh", "3a", 0, 0, 0.6276], ["Rh", "3a", 0, 0, 0.8777], ["Ga", "3a", 0, 0, 0.254], ["Ga", "3a", 0, 0, 0.7499]], "relaxed_in": "r²SCAN", "starting_structure": "a calculated one from the Alexandria database"}, "ground_state": {"method": "r²SCAN", "program": "our DFT code", "energy_above_hull_meV_per_atom": 15, "magnetic_order": "ferromagnetic", "kind_of_order_is_decided_in_this_method": false}, "notes_on_the_results": {"notes": ["Averaged over about 0.1 eV, the curve that gives the ranges' means has 0.315 at its own Fermi level, so the figures at the Fermi level depend much on how the states are smeared and sampled.", "Within 1.5 eV of the Fermi level the density of states, per eV and atom and averaged over about 0.1 eV, is highest (1.47) at +1.15 eV. Within 1.5 eV of the Fermi level it is lowest (0.070) at −0.15 eV.", "The remaining notes are on the crystal's structure and ground state.", "The magnetic order is undecided, since the lowest states are too close to rank with confidence."]}, "run_times": {"this_property": ["Our DFT code, r²SCAN single point with density of states (8 atoms, 10×10×10 k-mesh, 18×18×18 k-mesh for the density of states, spin-polarised): 2.1 min on 16 vCPUs (AMD EPYC)."]}}